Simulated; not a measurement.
{"formula": "YSc2Au", "space_group": "Immm", "property": "plasma frequency and Fermi velocity", "method": {"name": "r²SCAN", "program": "The DFT code and BoltzTraP2 26.3.1", "known_error": "In our tests on 28 metals, its plasma frequencies missed the measured ones by 13% in the median and were mostly too high, most of all in the magnets Fe and FeSn, at 1.7 and 2.6 times the measured."}, "notes": ["BoltzTraP2 interpolated the bands from 903 irreducible k-points. The sums over the Fermi surface are at 300 K, without spin–orbit coupling. The plasma frequency is Drude's, unscreened. All electrons are taken to have one mean free path λ, which isn't calculated. Correlations that make electrons heavier are left out."], "structure": {"cell": {"a": 3.516, "b": 5.076, "c": 10.798}, "sites": [["Y", "2a", 0, 0, 0], ["Sc", "4j", 0.5, 0, 0.2903], ["Au", "2c", 0.5, 0.5, 0]], "relaxed_in": "r²SCAN", "starting_structure": "a calculated one from the Alexandria database"}, "values": {"plasma_frequency_eV": 3.47, "rms_fermi_velocity_1e5_m_per_s": 3.71, "resistivity_times_mean_free_path_1e-16_ohm_m2": 16.5, "lowest_plasma_frequency_eV": 2.93, "highest_plasma_frequency_eV": 4.12, "resistivity_times_mean_free_path_along_best_axis_1e-16_ohm_m2": 13.9, "resistivity_times_mean_free_path_along_worst_axis_1e-16_ohm_m2": 19.8}, "ground_state": {"method": "r²SCAN", "program": "dft", "energy_above_hull_meV_per_atom": 106, "magnetic_order": "none"}, "notes_on_the_results": {"notes": ["The plasma frequency is 4.12 eV along a, 3.24 along c and 2.93 along b, with a root mean square of 3.47. On their own k-mesh, these sums have 0.81 states per eV and atom at the Fermi level.", "The resistivity times λ is 13.9 × 10⁻¹⁶ Ω m² along a, 16.9 along b and 19.8 along c, with a harmonic mean of 16.5."]}, "run_times": {"this_property": ["r²SCAN single point with band energies, 4 runs (4 atoms, 480 k-points): from 18 s (bands at 162 k-points) to 33 s (bands at 320 k-points) on 4 vCPUs (Intel Xeon), summing to 1.7 min.", "r²SCAN single point with band energies (4 atoms, 480 k-points, bands at 903 k-points): 6 s on 16 vCPUs (AMD EPYC).", "BoltzTraP2, band interpolation and Boltzmann transport, 3 runs (4 atoms, 4 bands): from 3 s (162 irreducible k-points) to 8 s (903 irreducible k-points) on 4 vCPUs (AMD EPYC), summing to 15 s.", "Together these used 9.3 vCPU-minutes."]}}